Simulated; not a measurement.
{"material": "amorphous SiO₂/largely crystalline HfO₂ with an oxide layer of 75% P and 25% Nb", "family": "dipole layers between amorphous silica and largely crystalline hafnia", "design": {"dopant": "Nb", "codopant": "P", "share": 75}, "added_cations_1e14_per_cm2": {"Nb": 1.81, "P": 5.44}, "method": "Learned potentials made this structure. NEP89 quenched the two films, and PET-MAD relaxed them, and then, with every mass set to 25 u, melted the middle of the stack at 5000 K, held it at 3200 K for 4.5 ps, cooled it to 1400 K in 9 ps and then to 100 K, and relaxed it. r²SCAN at 500 eV (PAW, Γ point, dipole correction) then relaxed it for up to 12 steps, towards 0.12 eV/Å. Atoms tagged 0 stayed where the potentials put them, and those tagged 2 moved as one body. The undoped stacks' and crystalline oxides' values were calculated beforehand in the DFT code, with the same PAW files. A threshold shift is the vacuum step of a blank, which is the same stack with a layer of HfO₂, less this stack's. Each film's order is measured by the strongest Bragg peak of its outermost 12 cations, which is 1 in a perfect crystal. With only that many atoms, even a glass has a sizeable peak by chance. They are mostly atoms that are held during the melt, so either film can be less ordered nearer the layer. A cell counts only if a chain of bonds to oxygen joins the silica to the hafnia. By our own rule, a bond is within 1.25 times the sum of two covalent radii, or 3.1 Å for Ag, Cd, Hg, Tl, Pb, Bi and Po. This test wasn't applied to the blank's cells, or to those of the check against measurements. In trials with P alone, no chain of bonds joined the silica to the hafnia in 3 of 16 cells. The shift of such a cell is that of two separate faces with the oxide between them, and not of a bonded gate stack.", "check_against_measurements": "This method missed its check: for six elements, differences between mean shifts were 0.32 V off, where 0.25 was allowed and predicting no change gives 0.44. That supports a large change's direction, and not its size. The other quantities are unchecked. No measured shift was compared for Nb. No measured shift was compared for P.", "limits": "There is no silicon channel, gate metal or fixed charge, and the layer was put at the interface by hand. The potentials have no explicit long-range electrostatics. PET-MAD's energies favour large dipoles more than r²SCAN's do, so it probably exaggerates differences between layers. The slab's free faces can set its gap. The melt's height is fixed by an assumed volume for each oxide, which the added thickness mostly repeats.", "zero_of_the_shifts": "The blank only adds HfO₂ to HfO₂, which should shift nothing, yet its vacuum step lies 0.26 ± 0.05 V from that of the stack with no layer, for an unknown cause. So the zero of these shifts is unsure by about that much, and those from the blank were mostly more negative than the measured ones.", "threshold_shift_of_all_cells_V": {"mean": -0.595, "standard_error": 0.086, "cells": 114, "mean_from_the_stack_with_no_layer": -0.318}, "r2SCAN": {"vacuum_step_hafnia_less_silica_eV": 0.462, "slab_gap_eV": 2.963, "highest_filled_state_shares": {"Si": 0.0, "O": 0.95, "Hf": 0.05, "P": 0.0, "Nb": 0.0}, "lowest_empty_state_shares": {"Si": 0.01, "O": 0.34, "Hf": 0.01, "P": 0.02, "Nb": 0.62}, "threshold_shift_V": -1.703, "largest_force_left_eV_per_angstrom": 0.086, "dopants": {"Nb": {"effective_coordination_number": 4.07, "oxygen_bond_angstrom": 1.882, "share_of_its_oxygens_on_Si": 0.2, "share_of_its_oxygens_on_Hf": 0.3}, "P": {"effective_coordination_number": 3.92, "oxygen_bond_angstrom": 1.537, "share_of_its_oxygens_on_Si": 0.33, "share_of_its_oxygens_on_Hf": 0.42}}, "strongest_Bragg_peak_of_the_outermost": {"Hf": 1.0, "Si": 0.44}, "fewest_bonds_to_cut_to_part_the_films": 6, "Si_O_Si_bridges": 43, "oxygens_on_one_Si": 10, "O_O_bonds": 0}, "structure_from_the_learned_potentials": {"cell_angstrom": [10.5, 10.5, 30.0], "elements": "Si Si O O O O Si Si O Si Si Si O O Si O O O O O Si Si Si O Si Si O O Si Si O Si O O O O O Si Si O O O O O O O O O O O Si O Si O O O Si O O O Si O O O O O O O O Si Si O O O O O Hf Hf Hf O O O Hf O O O O O Hf O Hf O Hf O O O O Hf O O Hf O Hf Hf Hf O O Hf Hf O Hf O O O O O Hf O O O O O Hf Hf Hf O Hf O Hf O O O O O O Hf O O O O O Hf O Hf O O O P P O O O O O P P P O O O O Nb P Nb O O O O O O O O", "tags": "1110111010001000001010101001111100010000111001100100101001011110011001011121111112121222212121211222122211121122221211122121211222111122222211211111111111111111111111111111", "positions_angstrom": [[0.236, 0.346, 11.037], [8.31, 0.865, 9.11], [1.998, 5.763, 9.517], [2.651, 1.291, 7.12], [3.452, 8.4, 13.7], [8.105, 1.218, 12.825], [4.145, 8.537, 12.26], [8.625, 1.405, 6.011], [5.386, 9.605, 12.431], [2.862, 2.906, 7.051], [1.826, 6.92, 8.404], [10.411, 3.842, 5.961], [4.627, 7.072, 11.829], [6.499, 3.457, 7.284], [7.624, 4.631, 7.328], [4.256, 3.054, 6.129], [7.015, 5.874, 6.504], [8.949, 10.359, 5.588], [5.951, 0.787, 14.17], [7.37, 8.236, 5.463], [7.304, 2.031, 11.654], [3.783, 0.12, 7.158], [2.789, 4.388, 9.856], [3.461, 9.398, 6.127], [7.494, 1.335, 14.337], [7.291, 8.768, 8.669], [8.755, 1.414, 7.654], [8.253, 5.78, 13.148], [9.612, 5.883, 12.241], [7.839, 6.129, 9.997], [7.472, 3.517, 12.165], [4.378, 5.509, 12.076], [2.096, 7.242, 5.258], [6.136, 8.044, 7.779], [7.091, 1.838, 5.525], [2.974, 5.263, 12.866], [9.135, 4.276, 6.874], [0.604, 6.722, 5.745], [6.324, 7.329, 6.315], [3.176, 3.6, 8.509], [0.206, 1.775, 11.824], [10.338, 4.46, 12.259], [7.781, 2.01, 10.127], [7.843, 4.937, 8.892], [9.776, 2.42, 5.379], [7.543, 7.726, 9.849], [1.604, 8.368, 9.108], [1.421, 3.504, 6.544], [3.222, 7.095, 7.58], [9.299, 6.121, 10.682], [3.409, 7.758, 6.102], [8.639, 8.682, 7.71], [7.0, 4.995, 12.481], [4.869, 7.239, 5.594], [3.235, 9.038, 11.055], [10.0, 7.893, 5.48], [8.78, 8.806, 6.061], [1.587, 0.244, 10.156], [7.026, 10.352, 8.917], [6.712, 5.693, 11.056], [0.865, 3.236, 12.055], [5.518, 4.966, 13.113], [1.833, 3.487, 10.8], [5.224, 0.85, 6.933], [3.758, 9.966, 8.619], [1.53, 5.704, 14.728], [4.153, 4.719, 10.681], [0.204, 5.249, 5.124], [0.657, 6.54, 7.362], [2.578, 9.541, 9.687], [5.748, 2.313, 6.412], [9.512, 0.181, 9.977], [3.941, 2.161, 20.22], [6.794, 0.717, 19.303], [7.91, 2.428, 24.87], [7.396, 2.872, 14.914], [7.181, 5.956, 19.338], [4.981, 4.08, 20.758], [2.249, 5.67, 18.972], [2.976, 8.479, 16.701], [4.339, 9.946, 19.346], [2.66, 5.933, 24.864], [10.262, 7.895, 20.7], [10.351, 2.431, 24.813], [8.287, 7.381, 20.275], [7.912, 5.927, 24.865], [2.653, 9.432, 24.868], [10.305, 7.684, 22.856], [9.056, 7.68, 24.443], [4.019, 6.149, 17.991], [6.469, 9.428, 23.343], [8.787, 6.111, 17.86], [9.057, 0.677, 24.445], [0.561, 5.996, 21.014], [7.582, 4.174, 23.053], [6.064, 7.684, 18.796], [9.093, 9.715, 20.37], [3.803, 0.679, 24.443], [5.056, 0.678, 22.858], [7.585, 0.676, 23.057], [2.275, 2.642, 19.216], [5.056, 7.677, 22.856], [3.804, 7.681, 24.44], [3.806, 4.18, 24.445], [10.372, 0.688, 20.746], [6.338, 9.494, 21.23], [0.834, 4.065, 19.179], [1.22, 5.933, 23.337], [7.338, 9.161, 19.55], [3.121, 4.602, 20.406], [6.47, 5.927, 23.342], [7.584, 7.679, 23.055], [5.056, 4.178, 22.86], [10.307, 0.679, 22.857], [0.94, 9.45, 21.265], [10.352, 5.932, 24.81], [4.438, 4.657, 16.638], [8.023, 9.252, 17.443], [6.317, 2.475, 21.168], [2.334, 7.683, 23.049], [2.335, 0.682, 23.052], [2.575, 7.534, 19.597], [6.469, 2.425, 23.343], [7.652, 2.582, 19.421], [1.217, 9.432, 23.338], [1.192, 2.144, 17.284], [5.218, 0.637, 20.651], [10.348, 9.432, 24.812], [1.22, 2.431, 23.34], [2.658, 2.432, 24.869], [6.178, 5.715, 21.108], [6.098, 4.116, 19.049], [9.047, 2.257, 20.891], [9.884, 7.625, 16.23], [5.094, 9.428, 24.811], [9.057, 4.176, 24.44], [5.1, 2.428, 24.817], [5.102, 5.932, 24.816], [7.905, 9.428, 24.876], [2.334, 4.181, 23.053], [3.112, 3.855, 17.889], [10.214, 4.065, 20.79], [10.306, 4.177, 22.855], [4.013, 8.203, 18.5], [5.762, 1.476, 11.754], [9.571, 1.333, 18.608], [3.359, 3.935, 15.047], [0.39, 1.033, 17.886], [10.405, 8.628, 13.351], [3.652, 0.884, 13.039], [5.435, 2.761, 16.54], [1.307, 0.623, 19.121], [9.084, 8.911, 14.047], [1.593, 3.33, 13.531], [5.07, 0.598, 12.881], [10.082, 6.837, 17.571], [6.831, 3.351, 16.33], [0.187, 10.353, 16.892], [1.121, 2.42, 21.145], [4.017, 6.366, 15.41], [8.498, 4.477, 19.913], [2.66, 7.518, 15.171], [2.351, 4.558, 14.129], [9.181, 9.445, 16.126], [8.348, 0.501, 15.372], [6.539, 4.866, 16.264], [0.87, 6.036, 17.393], [10.404, 7.881, 18.666], [1.015, 8.693, 14.369], [10.452, 7.194, 12.722], [0.122, 9.62, 12.152], [7.854, 2.929, 17.366]]}, "structure_after_r2SCAN": {"cell_angstrom": [10.5, 10.5, 30.0], "elements": "Si Si O O O O Si Si O Si Si Si O O Si O O O O O Si Si Si O Si Si O O Si Si O Si O O O O O Si Si O O O O O O O O O O O Si O Si O O O Si O O O Si O O O O O O O O Si Si O O O O O Hf Hf Hf O O O Hf O O O O O Hf O Hf O Hf O O O O Hf O O Hf O Hf Hf Hf O O Hf Hf O Hf O O O O O Hf O O O O O Hf Hf Hf O Hf O Hf O O O O O O Hf O O O O O Hf O Hf O O O P P O O O O O P P P O O O O Nb P Nb O O O O O O O O", "tags": "1110111010001000001010101001111100010000111001100100101001011110011001011121111112121222212121211222122211121122221211122121211222111122222211211111111111111111111111111111", "positions_angstrom": [[0.289, 0.344, 11.028], [8.328, 0.859, 9.125], [2.018, 5.77, 9.515], [2.651, 1.291, 7.12], [3.759, 8.473, 13.699], [7.873, 1.018, 12.779], [4.209, 8.538, 12.163], [8.625, 1.405, 6.011], [5.302, 9.769, 12.029], [2.862, 2.906, 7.051], [1.826, 6.92, 8.404], [10.411, 3.842, 5.961], [4.795, 7.088, 11.794], [6.499, 3.457, 7.284], [7.624, 4.631, 7.328], [4.256, 3.054, 6.129], [7.015, 5.874, 6.504], [8.949, 10.359, 5.588], [5.557, 0.817, 13.942], [7.37, 8.236, 5.463], [7.283, 2.034, 11.647], [3.783, 0.12, 7.158], [2.838, 4.407, 9.86], [3.461, 9.398, 6.127], [7.161, 1.054, 14.261], [7.291, 8.768, 8.669], [8.755, 1.414, 7.654], [8.361, 5.791, 13.106], [9.701, 5.895, 12.172], [7.868, 6.131, 9.991], [7.639, 3.462, 12.244], [4.513, 5.524, 12.035], [2.096, 7.242, 5.258], [6.136, 8.044, 7.779], [7.091, 1.838, 5.525], [3.097, 5.295, 12.829], [9.135, 4.276, 6.874], [0.604, 6.722, 5.745], [6.324, 7.329, 6.315], [3.176, 3.6, 8.509], [0.24, 1.779, 11.808], [10.392, 4.458, 12.137], [7.811, 2.014, 10.129], [7.843, 4.937, 8.892], [9.776, 2.42, 5.379], [7.513, 7.717, 9.847], [1.562, 8.392, 9.025], [1.421, 3.504, 6.544], [3.222, 7.095, 7.58], [9.344, 6.169, 10.623], [3.409, 7.758, 6.102], [8.639, 8.682, 7.71], [7.119, 4.944, 12.497], [4.869, 7.239, 5.594], [3.128, 8.827, 11.011], [10.0, 7.893, 5.48], [8.78, 8.806, 6.061], [1.625, 0.251, 10.122], [7.026, 10.352, 8.917], [6.798, 5.603, 11.056], [0.924, 3.234, 12.027], [5.619, 4.925, 13.08], [1.921, 3.473, 10.796], [5.224, 0.85, 6.933], [3.758, 9.966, 8.619], [1.699, 5.726, 14.729], [4.222, 4.767, 10.627], [0.204, 5.249, 5.124], [0.657, 6.54, 7.362], [2.564, 9.51, 9.672], [5.748, 2.313, 6.412], [9.545, 0.182, 9.974], [3.834, 1.943, 20.182], [6.661, 0.461, 19.304], [7.795, 2.182, 24.854], [7.279, 2.545, 14.921], [7.074, 5.729, 19.365], [4.851, 3.844, 20.744], [2.07, 5.438, 18.93], [3.02, 8.374, 16.698], [4.14, 9.732, 19.391], [2.546, 5.686, 24.848], [10.19, 7.655, 20.679], [10.237, 2.184, 24.797], [8.208, 7.13, 20.285], [7.797, 5.68, 24.849], [2.539, 9.185, 24.851], [10.191, 7.437, 22.84], [8.942, 7.434, 24.426], [3.836, 5.954, 17.949], [6.355, 9.181, 23.326], [8.588, 5.966, 17.81], [8.943, 0.431, 24.429], [0.448, 5.738, 20.965], [7.468, 3.928, 23.037], [5.92, 7.45, 18.856], [8.993, 9.47, 20.383], [3.689, 0.433, 24.427], [4.941, 0.432, 22.842], [7.47, 0.429, 23.041], [2.171, 2.409, 19.165], [4.942, 7.431, 22.84], [3.689, 7.434, 24.424], [3.692, 3.934, 24.428], [10.275, 0.44, 20.734], [6.202, 9.258, 21.224], [0.712, 3.804, 19.157], [1.106, 5.686, 23.321], [7.24, 8.914, 19.59], [2.995, 4.358, 20.327], [6.355, 5.68, 23.326], [7.469, 7.433, 23.039], [4.941, 3.932, 22.844], [10.193, 0.433, 22.841], [0.852, 9.222, 21.236], [10.238, 5.686, 24.794], [4.406, 4.465, 16.699], [7.91, 9.005, 17.496], [6.199, 2.252, 21.135], [2.219, 7.437, 23.032], [2.22, 0.436, 23.035], [2.38, 7.299, 19.576], [6.354, 2.179, 23.327], [7.539, 2.326, 19.423], [1.103, 9.186, 23.321], [1.004, 1.957, 17.231], [5.09, 0.406, 20.649], [10.233, 9.186, 24.796], [1.106, 2.185, 23.323], [2.544, 2.185, 24.852], [6.073, 5.458, 21.111], [5.93, 3.934, 18.997], [8.924, 2.012, 20.888], [9.733, 7.444, 16.173], [4.98, 9.181, 24.794], [8.942, 3.93, 24.424], [4.986, 2.181, 24.8], [4.988, 5.685, 24.8], [7.791, 9.182, 24.859], [2.22, 3.935, 23.037], [2.991, 3.611, 17.809], [10.093, 3.809, 20.774], [10.192, 3.931, 22.838], [3.884, 7.987, 18.565], [5.671, 1.705, 11.601], [9.42, 1.117, 18.615], [3.469, 3.882, 14.966], [0.212, 0.853, 17.843], [10.583, 8.581, 13.3], [3.429, 0.952, 12.513], [5.33, 2.5, 16.574], [1.156, 0.376, 19.023], [9.263, 8.855, 13.974], [1.643, 3.398, 13.494], [4.867, 0.716, 12.54], [9.91, 6.646, 17.532], [6.727, 3.06, 16.328], [-0.081, 10.241, 16.773], [1.01, 2.166, 21.11], [4.195, 6.3, 15.402], [8.391, 4.223, 19.856], [2.898, 7.492, 15.11], [2.474, 4.578, 14.088], [8.958, 9.223, 16.097], [7.748, -0.013, 15.268], [6.483, 4.576, 16.21], [0.65, 5.78, 17.373], [10.259, 7.681, 18.621], [1.243, 8.593, 14.248], [10.602, 7.167, 12.615], [0.252, 9.604, 12.112], [7.753, 2.647, 17.356]]}, "notes_on_the_results": {"note": "This is one small cell. Its step scatters from cell to cell by 0.6 to 1.2 V, depending on the layer, so only the mean of many is a prediction. A state's shares are as the DFT code divides it among the atoms, and another division would give other shares. In 30 of the 114 cells in the mean, cutting 3 bonds or fewer would part the two films. The other 84 have a mean shift of −0.62 ± 0.10 V."}, "run_times": ["melt and quench of 2 cells with the learned potential PET-MAD, 64 runs (172 atoms): 2,128 to 6,033 s each on 4 vCPUs (AMD EPYC, Intel Xeon).", "r²SCAN relaxation, 127 runs (172 atoms): 105 to 955 s each on 16 vCPUs (AMD EPYC, Intel Xeon).", "HSE06 single point, 3 runs (172 atoms): 422 to 523 s each on 16 vCPUs (AMD EPYC, Intel Xeon)."]}